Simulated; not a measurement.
{"title": "Selective deposition: MoO₂Cl₂ [dichlorodioxomolybdenum] on a layer of the inhibitor C₆H₆ [benzene] on bare Mo(110)", "layer": {"each_molecule_binds_by": "C₆H₆ → C₆H₅* + ½ H₂", "molecules_in_the_full_cell": 4, "molecules_per_nm2": 2.6, "note": "The layer is taken as given here, whether or not it would form and last at a process's temperature."}, "notation": "A star marks what is bound to the surface, and an inhibitor's group is written as its formula in square brackets.", "series": [{"series": "Selective deposition: MoO₂Cl₂ [dichlorodioxomolybdenum] on a layer of C₆H₆ [benzene] on each surface", "what_changes": "the surface"}, {"series": "Selective deposition: each precursor on a layer of C₆H₆ [benzene] on bare Mo(110)", "what_changes": "the precursor"}, {"series": "Selective deposition: MoO₂Cl₂ [dichlorodioxomolybdenum] on a layer of each inhibitor on bare Mo(110)", "what_changes": "the inhibitor"}], "method": {"slab": "The slab was cut from the bulk crystal, with 4 atomic layers. The lowest 2 are held at the bulk's places. Its pattern was then repeated in a wider cell. Learned potentials proposed the layer's packing. For this record DFT relaxed all but the 44 held atoms of the slab's 132 (Mo₈₈C₂₄H₂₀), in a periodic cell of 12.96 by 13.34 Å at 117° (1.54 nm²) that is 27.5 Å high. Those atoms and that height are the full layer's.", "dft": "Plane-wave PAW DFT, with a cutoff of 540 eV (around which the plane waves fade out), a 2×2 mesh of k-points shifted from Γ by 0.5 and 0.5 of a step, Gaussian smearing of 0.2 eV and a dipole correction. Each gas is one molecule in a box, at the same cutoff. Structures were converged on r²SCAN+rVV10's own forces, to 0.05 eV/Å, or at worst 0.1, unless a doubt says otherwise, by our optimiser, in which a learned potential only chooses the next point. Each energy is then a single point with a search for lower electronic states, magnetic ones included. The values in optB88-vdW and rev-vdW-DF2 are such single points on r²SCAN+rVV10's structures, and not those methods' own minima or saddles.", "search": "The structures were proposed by the potential PET-MAD (PET-MAD-S 1.6, learned from r²SCAN without spin), with D3(BJ) added. For binding, the whole precursor was dropped on the layer from up to 32 starts, and the lowest were briefly annealed with the layer. A reaction's own start counts as bound too, unless the potential's way in to it has a hump that would hinder it. A lower start behind such a hump is noted, or listed as a reaction if it binds by over 1.8 eV. Each search's energies count from the lowest, in DFT, of a few forms of the layer alone, among them any lower one that it had itself made. These reactions were searched, unless a note says otherwise: the sort that is fastest on the clean face and up to two others, at the roomiest places that the layer leaves, and the likeliest of a few sorts of attack on the inhibitor. For each, the precursor was lowered into the layer from up to 32 starts, held with its bonds half made, and annealed. The lowest structures were climbed to saddles, or scanned along those bonds. Where the top was low, the precursor was also drawn back out by stages, to look for a higher point on its way in. DFT then converged the best path's top and its products, but didn't follow the path between them. A saddle has a negative curvature in DFT along the reacting bonds, and may have soft unstable motions besides. Where none was reached, the top is a structure that springs held, without the springs' energy, which can lie above or below the true saddle. Where the way in has a top too, the values are for the one whose free energy at 500 K is estimated to be higher, and each rate takes whichever is higher by its own method and temperature. A second learned potential also annealed some of the best structures, and its structure is used where DFT found that clearly lower. A lower pose or path, or another reaction altogether, may exist.", "warnings": "The optimiser's points go through the program's interface for dynamics, which can warn of a trajectory's energy whenever the search jumps to an unrelated structure. A real change of electronic state at a given structure shows against its single point, and is then listed as a doubt.", "states": "All of these are r²SCAN+rVV10's, unless a key names another method. An atom's number is its place in the cell, and a bonded neighbour is any atom within about 1.3 times the sum of the covalent radii, which at a saddle can be a mere contact. Energies count from the surface before the step, with any arriving gas far away. The dipole is the whole cell's, and is positive where its positive end is on top. The room above a site is the mean distance to the inhibitors' nearest heavy atom from points 1.5, 3 and 4.5 Å above it, each counted up to 6 Å. Positions are those of the precursor and the atoms that hold it, with the vacuum along +z.", "rates": "Rates are by transition-state theory, from each named method's energies on r²SCAN+rVV10's structures, with a value for each temperature. The spread is the range of the methods' logarithms. rev-vdW-DF2 and optB88-vdW are close kin, so their agreement shows little. Gases are ideal, with their translation, rigid rotation, symmetry number and spin. Vibrations from the clean face are r²SCAN+rVV10's harmonic ones for the same sort of state without the inhibitor, so they leave out any entropy that crowding takes. Estimated vibrations come from a rule of ours, which turns a gas's rigid motions into soft vibrations and is fitted to calculated ones, so their prefactors are only typical ones. On 919 calculated states, most of them outside that fit, it misses the free energy's thermal part by 12% on average (about 13-fold in a rate at 280 °C), and by far more with bulky ligands, so it's shifted to match a like calculated state where there is one. Every site is taken to cover 0.2 nm², to match the calculated one, to ignore its neighbours and to trap each molecule that strikes it while it's empty. Desorption follows from that by detailed balance. “At once” marks a constant over kT/h, about 10¹³ s⁻¹, where this theory fails and no spread is given. A reaction's rate is how fast an unreacted site is converted for good, if that were its only reaction. A product can fall back until its by-product leaves, or until a further step uses it up, which is assumed to take a second. Only the time that a site spends unreacted is counted, unless a reaction's note says otherwise, so a rate can exceed that step's. The rate includes the wait for a molecule, so it can't exceed the collisions, and methods that all reach that limit may still differ on the barrier. Tunnelling, other conformers and a weakly bound molecule's free gliding are left out, so the spread isn't the whole error. These are single steps on an ideal face, and not rates of growth."}, "known_errors": ["This method's transition states missed our check against measurements: r²SCAN+rVV10 put 18 of 19, mostly of small molecules on silicon and metals, lower against the gas than experiments do, and was off by 0.38 eV on average (76% of their mean size, or 3.7 decades in a rate at 250 °C), and rev-vdW-DF2 by 0.30 eV (59%). A second check judged r²SCAN+rVV10's mean errors by pass marks that we fixed beforehand. Its measurements are mostly of small molecules, and its desorptions mostly of weakly bound ones, near 200 K. The 55 free-energy barriers to desorption from metals were 22% off, mostly too high, which passes, but is no better than guessing one value for all (rev-vdW-DF2 was 30% off, mostly too low, and misses). Without Au and Ag r²SCAN+rVV10's error is 32%, which would miss. The 31 on bare oxides and graphite were 18% off, which passes (rev-vdW-DF2 was 29% off, and misses). The 20 prefactors of desorption were 1.5 decades off, mostly too high, which only just passes, but is no better than guessing one value for all. The 16 free-energy barriers to a first reaction on metals were 26% off, mostly too low, which misses (rev-vdW-DF2 was 26% off, mostly too low, and misses). The 14 free-energy barriers to a layer's decomposition on metals were 51% off, mostly too high, which misses, and is no better than guessing one value for all (rev-vdW-DF2 was 50% off, and misses). The worst was four times too high, in a perfect layer that left its fragments no free site, and 3 more layers gave no value. The 10 chances that a precursor reacts at a collision were 4.2 decades off, too high in 8, which misses, and is no better than guessing one value for all (rev-vdW-DF2 was 4.0 decades off, too high in 8, and misses). About half of those references are our estimates from the dose that saturates a face, whereas the calculation is for its best site. The 12 chances that H₂ or CH₄ reacts at a collision with a metal were 1.6 decades off, too high in 12, which passes (rev-vdW-DF2 was 1.0 decades off, too high in 10, and passes). The 43 full layers' densities were 27% off, which misses. On metals the outcome was right for 42 of 43 molecules that react on heating, and 18 of 27 that leave whole, which misses. Another 5 of its slowest cases hadn't ended. No rate was checked for a precursor of Mo, Ru or Hf, on a native oxide, or for any precursor on a layer.", "The layer is one packing in a small periodic cell, on an ideal slab, and a missing molecule repeats in every cell. A real layer has a range of gaps, and boundaries and dirt, and can spread aside to make room. A co-reactant can also change it, as by hydrolysing a silane's remaining ligands. So these numbers don't say whether a real film grows. No barrier in a layer has been checked against a measurement.", "Forty cases on layers were searched again, from another seed and with twice the effort. In r²SCAN+rVV10, 76 bound states moved by 0.06 eV on average (5% of the binding), and three were lower by 0.2 to 0.9 eV. 126 reactions' tops moved by 0.15 eV (13% of their mean distance from the gas's level): 12 were lower by 0.2 to 1.3 eV, and 14 higher by 0.2 to 1.0. So the fastest rate at 250 °C moved over a hundredfold on 17 of 75 faces. Both searches share their potentials and their rules for sites, and can miss the same path.", "Outside the rates, energies are electronic ones, extrapolated to no smearing, with no zero-point, thermal or entropy terms and no spin–orbit coupling. They hold for this slab and coverage, and the slab's size wasn't varied for this case.", "These are calculated steps on ideal slabs, and no forecast of whether or where a film grows, even where the methods agree. A rule that we built on such steps called 22 of 50 published cases of selective deposition rightly (44%), where always saying “no selectivity” gets 25."], "on_the_full_layer": {"the_layer_alone": {"room_above_the_roomiest_site_Å": 2.8, "work_function_eV": 3.43, "dipole_e_Å": 1.19}, "binding": {"value": {"quantity": "adsorption energy of the whole precursor, which is negative where it binds", "eV": {"r²SCAN+rVV10": -1.63, "optB88-vdW": -1.47, "rev-vdW-DF2": -1.34}, "agreement": "The slab's 3 methods with dispersion agree on the sign, and span 0.29 eV, or 18% of r²SCAN+rVV10's value."}, "held_by": "bonding of its O to the face's Mo and bonding of its Mo to an inhibitor's C", "shortest_distances_Å": {"its Mo to an inhibitor's C": 2.22, "its O to the face's Mo": 1.88}, "height_of_its_Mo_above_the_undisturbed_layer's_highest_heavy_atom_Å": 1.2, "bader_charge_of_the_bound_molecule_e": -0.85, "notes_on_the_results": {"doubts": ["The whole precursor binds more strongly once it has entered between the inhibitors, which is listed as a reaction."]}}, "reactions": [{"sort": "scission of its Mo–Cl bond", "equation": "MoO₂Cl₂ → MoO₂Cl* + Cl*"}, {"sort": "the whole precursor's entry between the inhibitors, to bind there", "equation": "MoO₂Cl₂ → MoO₂Cl₂*, between the inhibitors"}], "not_searched": ["No further reaction was searched, since in the learned potential the precursor reacts freely with the face itself."], "rates": {"celsius": [250, 400, 550], "gas_pressure_Pa": 10, "log10_collisions_with_a_site_per_second": [4.2, 4.2, 4.1], "the_whole_molecule": {"vibrations": "estimated", "entropy_of_adsorption_J_per_mol_K_at_400_C_and_1_bar": -196, "desorption": {"log10_prefactor_per_second_at_400_C": 18.2, "arrhenius_activation_energy_eV_at_400_C": {"r²SCAN+rVV10": 1.52, "rev-vdW-DF2": 1.23, "optB88-vdW": 1.36}, "log10_rate_constant_per_second": {"r²SCAN+rVV10": [3.5, 6.8, 8.9], "rev-vdW-DF2": [6.3, 9.0, 10.6], "optB88-vdW": [5.1, 8.0, 9.9], "spread": [2.8, 2.2, 1.7]}}, "log10_share_of_sites_taken_if_it_did_not_react": {"r²SCAN+rVV10": [-0.1, -2.6, -4.7], "rev-vdW-DF2": [-2.1, -4.8, -6.5], "optB88-vdW": [-0.9, -3.9, -5.7], "spread": [2.0, 2.2, 1.8]}}, "reactions": [{"equation": "MoO₂Cl₂ → MoO₂Cl* + Cl*"}, {"equation": "MoO₂Cl₂ → MoO₂Cl₂*, between the inhibitors"}]}}, "on_the_layer_with_one_molecule_missing": {"the_layer_alone": {"room_above_the_roomiest_site_Å": 4.5, "work_function_eV": 3.64, "dipole_e_Å": 1.02}, "binding": {"value": {"quantity": "adsorption energy of the whole precursor, which is negative where it binds", "eV": {"r²SCAN+rVV10": -5.61, "optB88-vdW": -5.08, "rev-vdW-DF2": -5.06}, "agreement": "The slab's 3 methods with dispersion agree on the sign, and span 0.55 eV, or 10% of r²SCAN+rVV10's value."}, "held_by": "bonding of its Mo to the face's Mo, bonding of its O to the face's Mo and bonding of its Cl to the face's Mo", "shortest_distances_Å": {"its Mo to the face's Mo": 2.52}, "height_of_its_Mo_above_the_undisturbed_layer's_highest_heavy_atom_Å": -0.5, "bader_charge_of_the_bound_molecule_e": -2.52}, "reactions": [{"sort": "scission of its Mo–Cl bond", "equation": "MoO₂Cl₂ → MoO₂Cl* + Cl*", "outcome": "No barrier to the change of bonds was calculated, since in the learned potential this path's top lay over 0.4 eV under the gas, and the precursor didn't stay whole at its start.", "values": [{"quantity": "reaction energy with all the products on the surface, from the layer and the gas apart", "eV": {"r²SCAN+rVV10": -5.45, "optB88-vdW": -4.96, "rev-vdW-DF2": -4.94}, "agreement": "The slab's 3 methods with dispersion agree on the sign, and span 0.51 eV, or 9% of r²SCAN+rVV10's value."}], "states": [{"state": "the products on the surface", "energy_eV": -5.45, "lengths_Å": {"Mo122–Cl125": 3.1, "Mo122–Mo86": 2.68, "Cl125–Mo87": 2.53}, "height_of_its_Mo_above_the_undisturbed_layer's_highest_heavy_atom_Å": -0.3, "bonded_neighbours_Å": {"Mo86": "Cl125 2.62, 11 Mo at 2.68 to 3.17", "Mo87": "Cl125 2.53, 10 Mo at 2.65 to 3.17", "Mo122": "O124 1.82, O123 1.93, Cl126 2.32, Mo85 2.60, Mo86 2.68, Mo81 2.79, Mo80 3.41", "Cl125": "Mo87 2.53, Mo82 2.57, Mo86 2.62"}, "bader_charges_e": {"Mo86": 0.21, "Mo87": 0.18, "Mo122": 1.36, "Cl125": -0.65}, "work_function_eV": 3.98, "dipole_e_Å": 0.72}], "positions_Å": {"the products on the surface": "Mo80 3.04 3.28 12.68; Mo81 2.75 0.54 12.68; Mo82 2.31 -2.12 12.59; Mo85 0.39 2.67 12.57; Mo86 0.00 -0.01 12.72; Mo87 -0.41 -2.72 12.62; Mo122 1.07 1.41 14.73; O123 1.57 3.21 14.27; O124 2.72 0.64 14.69; Cl125 0.77 -1.68 14.60; Cl126 -0.57 1.29 16.37"}}, {"sort": "the reaction of a pose as DFT relaxed it", "equation": "MoO₂Cl₂ → its products* (Mo–Cl parted)", "outcome": "A pose that the learned potential had reached from the gas, with springs keeping the precursor whole, reacted as DFT relaxed it. No barrier before that pose was searched for.", "values": [{"quantity": "reaction energy with all the products on the surface, from the layer and the gas apart", "eV": {"r²SCAN+rVV10": -5.41, "optB88-vdW": -4.89, "rev-vdW-DF2": -4.86}, "agreement": "The slab's 3 methods with dispersion agree on the sign, and span 0.55 eV, or 10% of r²SCAN+rVV10's value."}], "states": [{"state": "the products on the surface", "energy_eV": -5.41, "height_of_its_Mo_above_the_undisturbed_layer's_highest_heavy_atom_Å": -0.4, "bonded_neighbours_Å": {"Mo122": "O124 1.82, O123 2.04, Cl125 2.39, Mo86 2.46, Mo88 2.75, Mo85 2.80, Mo68 3.30"}, "bader_charges_e": {"Mo122": 1.2}, "work_function_eV": 3.75, "dipole_e_Å": 0.92}]}], "not_searched": ["No further reaction was searched, since in the learned potential the precursor reacts freely with the face itself."], "note_on_the_rates": "The bound precursor hardly leaves at these temperatures, so its metal is taken up however slowly it then reacts.", "rates": {"celsius": [250, 400, 550], "gas_pressure_Pa": 10, "log10_collisions_with_a_site_per_second": [4.2, 4.2, 4.1], "the_whole_molecule": {"vibrations": "estimated", "entropy_of_adsorption_J_per_mol_K_at_400_C_and_1_bar": -196, "desorption": {"log10_prefactor_per_second_at_400_C": 18.2, "arrhenius_activation_energy_eV_at_400_C": {"r²SCAN+rVV10": 5.5, "rev-vdW-DF2": 4.95, "optB88-vdW": 4.97}, "log10_rate_constant_per_second": {"r²SCAN+rVV10": [-34.8, -23.0, -15.5], "rev-vdW-DF2": [-29.5, -18.9, -12.1], "optB88-vdW": [-29.8, -19.0, -12.3], "spread": [5.3, 4.1, 3.4]}}, "log10_share_of_sites_taken_if_it_did_not_react": {"r²SCAN+rVV10": [0.0, 0.0, 0.0], "rev-vdW-DF2": [0.0, 0.0, 0.0], "optB88-vdW": [0.0, 0.0, 0.0], "spread": [0.0, 0.0, 0.0]}}, "reactions": [{"equation": "MoO₂Cl₂ → MoO₂Cl* + Cl*", "note": "No barrier was found on the path to its product. By r²SCAN+rVV10 at 250 °C its product mostly falls back, so its rate rests on the assumed further step, and would be higher if that is quicker, as when its parts move apart on the metal or one of them desorbs.", "vibrations": "from the clean face and estimated", "log10_rate_of_first_reaching_its_product_per_site_per_second": {"r²SCAN+rVV10": [4.2, 4.2, 4.1], "rev-vdW-DF2": [4.2, 4.2, 4.1], "optB88-vdW": [4.2, 4.2, 4.1], "spread": [0.0, 0.0, 0.0]}, "log10_rate_per_site_per_second_if_it_were_the_only_reaction": {"r²SCAN+rVV10": [-1.5, -1.2, -1.0], "rev-vdW-DF2": [-1.1, -0.9, -0.7], "optB88-vdW": [-1.2, -0.9, -0.7], "spread": [0.4, 0.3, 0.3]}}, {"equation": "MoO₂Cl₂ → its products* (Mo–Cl parted)", "note": "No barrier was found on the path to its product. By r²SCAN+rVV10 at 250 °C its product mostly falls back, so its rate rests on the assumed further step, and would be higher if that is quicker.", "vibrations": "estimated", "log10_rate_per_site_per_second_if_it_were_the_only_reaction": {"r²SCAN+rVV10": [-1.9, -1.5, -1.2], "rev-vdW-DF2": [-1.9, -1.5, -1.2], "optB88-vdW": [-1.9, -1.5, -1.2], "spread": [0.0, 0.0, 0.0]}}]}}, "run_times": ["annealing of the layer with the learned potential PET-MAD and D3(BJ), 2 runs (121 to 132 atoms): 218 to 293 s each on 16 vCPUs (AMD EPYC, Intel Xeon).", "search for the precursor's poses on the layer with the learned potential PET-MAD and D3(BJ), 2 runs (126 to 137 atoms): 531 to 576 s each on 16 vCPUs (AMD EPYC, Intel Xeon).", "search for the precursor's reaction in the layer with the learned potential PET-MAD and D3(BJ), 2 runs (126 to 137 atoms): 2,052 to 2,398 s each on 16 vCPUs (AMD EPYC, Intel Xeon).", "r²SCAN+rVV10 relaxation of a molecule in the DFT code, with the learned potential PET-MAD choosing the steps (5 atoms): 22 s on 8 vCPUs (AMD EPYC).", "r²SCAN+rVV10 single point of a molecule in the DFT code, with a search for lower electronic states (5 atoms): 33 s on 8 vCPUs (AMD EPYC).", "r²SCAN+rVV10 relaxation, with the learned potential PET-MAD choosing the steps, 10 runs (121 to 137 atoms): 62 to 724 s each on 16 vCPUs (AMD EPYC, Intel Xeon).", "anneals by molecular dynamics, and relaxations with a learned potential, and not DFT, 3 runs (126 to 137 atoms): 82 to 115 s each on one shared H100.", "r²SCAN+rVV10 single point, with a search for lower electronic states, 10 runs (121 to 137 atoms): 862 to 4,722 s each on 16 vCPUs (AMD EPYC, Intel Xeon).", "r²SCAN+rVV10 held relaxation, with the learned potential PET-MAD choosing the steps (137 atoms): 350 s on 16 vCPUs (Intel Xeon).", "r²SCAN+rVV10 held relaxation, with the learned potential PET-MAD choosing the steps (137 atoms): 843 s on 32 vCPUs (Intel Xeon).", "r²SCAN+rVV10 single point, with a search for lower electronic states, 2 runs (137 atoms): 734 to 1,457 s each on 32 vCPUs (Intel Xeon).", "r²SCAN+rVV10 search for a saddle in the DFT code, with the learned potential PET-MAD choosing the steps, 2 runs (137 atoms): 1,913 to 3,349 s each on 16 vCPUs (Intel Xeon).", "r²SCAN+rVV10 relaxation, with the learned potential PET-MAD choosing the steps (137 atoms): 5,366 s on 32 vCPUs (Intel Xeon).", "rev-vdW-DF2 single point, with a search for lower electronic states, 9 runs (121 to 137 atoms): 386 to 2,687 s each on 16 vCPUs (AMD EPYC, Intel Xeon).", "optB88-vdW single point, with a search for lower electronic states, 9 runs (121 to 137 atoms): 383 to 2,323 s each on 16 vCPUs (AMD EPYC, Intel Xeon).", "rev-vdW-DF2 single point of a molecule in the DFT code, with a search for lower electronic states (5 atoms): 16 s on 8 vCPUs (AMD EPYC).", "optB88-vdW single point of a molecule in the DFT code, with a search for lower electronic states (5 atoms): 15 s on 8 vCPUs (AMD EPYC).", "rev-vdW-DF2 single point, with a search for lower electronic states (137 atoms): 1,272 s on 32 vCPUs (Intel Xeon).", "optB88-vdW single point, with a search for lower electronic states (137 atoms): 417 s on 32 vCPUs (Intel Xeon)."]}